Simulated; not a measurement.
{"formula": "Ba2PtZrO6", "space_group": "Fm-3m", "property": "point defect", "of": {"defect": "N on O's site"}, "method": {"name": "DD-RSH-CAM supercell at one k-point, with the atoms held where r²SCAN left them after a search in PBEsol, and corrected for its size", "program": "VASP 6.6.1, with our DFT code for the band gap and the permittivities, and pydefect 0.10.1 for the correction", "known_error": "Four deep acceptors' levels were 0.4 to 1.2 eV deeper than measured."}, "notes": ["Charges from +1 to −1 were calculated, in a supercell of 60 atoms whose images lie 10.1 Å apart. There, at one mean-value k-point, away from Γ, VASP relaxed eight defect structures with PBEsol, and then, with r²SCAN, the best at each charge that the defect held. A relaxation stops, often at its first step in the second functional, once it is predicted to gain under 4 meV more in the first or 8 meV in the second, and that gain is counted. One that runs out of steps may have up to 50 meV left. The size correction (after Kumagai and Oba) uses a static permittivity of 19.7.", "Each charge's spin was chosen at a k-point that splits degenerate levels, and in PBEsol unless another came close there, so a higher one may be the true one. Only the nearest neighbours are listed, so longer bonds may be left out.", "The remaining notes are on the crystal's structure and ground state.", "In our tests on compounds of Rh, Ir, Pd, Pt or Au with oxygen or a halogen, the gap in r²SCAN was typically 30 to 50% narrower than HSE06's, which may itself be too wide.", "With spin–orbit coupling a gap in r²SCAN is usually too narrow, so it needn't be nearer the real one than the gap without."], "caution": "Some of these results are doubtful; see the notes after them.", "values": {"host_band_gap_eV": 4.29, "stable_charges": [1, 0, -1], "transition_levels": [{"charges": "+1/0", "above_valence_band_eV": 1.74, "below_conduction_band_eV": 2.55}, {"charges": "0/-1", "above_valence_band_eV": 2.34, "below_conduction_band_eV": 1.95}]}, "structure": {"cell": {"a": 8.211}, "sites": [["Ba", "8c", 0.25, 0.25, 0.25], ["Pt", "4a", 0, 0, 0], ["Zr", "4b", 0.5, 0.5, 0.5], ["O", "24e", 0.2464, 0, 0]], "relaxed_in": "r²SCAN", "starting_structure": "a calculated one from the Alexandria database"}, "ground_state": {"method": "r²SCAN", "program": "our DFT code", "energy_above_hull_meV_per_atom": 0, "magnetic_order": "none"}, "notes_on_the_results": {"notes": ["VASP then ran DD-RSH-CAM on three of the defect's structures and on the perfect cell, with the atoms held. Those are the states that were stable in r²SCAN or might become so, and the hybrid hasn't tested any other charge. The valence-band top is the perfect cell's highest level, moved by r²SCAN's step from its k-point to the true top, and the gap of 4.3 eV is DD-RSH-CAM's by our DFT code. These values leave out spin–orbit coupling, which narrows the ground state's gap by 0.12 eV. DD-RSH-CAM's share of exact exchange falls from 100% at short range to 18% at long range, which is the inverse of the crystal's electronic permittivity, and is half way between at 0.3 Å. Where a band edge is made of d levels whose shell isn't full, DD-RSH-CAM's gap can be far too wide: by 1 to 3 eV in the monoxides from MnO to NiO (Liu et al., 2020, J. Phys.: Condens. Matter 32, 015502). In our tests it is 0.7 eV too wide in TiO₂, whose shell is empty, and in LiCoO₂, whose cobalt has no moment, it is 6.5 eV where HSE06 gives 4.2.", "As the Fermi level rises through the gap, the defect's charge goes from +1 to 0, then −1. (+1/0) lies 1.74 eV above the valence-band top and 2.55 eV below the conduction-band bottom. (0/−1) lies 2.34 eV above the valence-band top and 1.95 eV below the conduction-band bottom.", "Counting from the valence-band top, the study from r²SCAN's energies, in HSE06's gap of 3.3 eV, has (+1/0) at 1.29 eV; (0/−1) at 1.71 eV. That puts (+1/0) 2.02 eV and (0/−1) 1.60 eV below HSE06's conduction-band bottom.", "At a charge of −1, it has 1 Zr at 1.97 Å, 1 Pt at 1.99 Å and 4 Ba at 2.88 Å, where O had 1 Pt at 2.02 Å, 1 Zr at 2.08 Å and 4 Ba at 2.90 Å. At a charge of 0, with one unpaired electron and 76% of the atoms' spin on one N, it has 1 Pt at 1.94 Å, 1 Zr at 2.15 Å and 4 Ba at 2.94 Å, where O had 1 Pt at 2.02 Å, 1 Zr at 2.08 Å and 4 Ba at 2.90 Å. At a charge of +1, with two unpaired electrons and 69% of the atoms' spin on one N, it has 1 Pt at 1.87 Å, 1 Zr at 2.28 Å and 4 Ba at 2.99 Å, where O had 1 Pt at 2.02 Å, 1 Zr at 2.08 Å and 4 Ba at 2.90 Å.", "At a charge of +1, DD-RSH-CAM leaves a force of 1.2 eV/Å, net of any in the perfect cell, on an atom, so that state might gain up to some tenths of an eV by relaxing."]}, "run_times": {"this_property": ["Our DFT code, r²SCAN DFPT permittivity and Born charges with their ground state (10 atoms, 5×5×5 k-mesh, further k-points of its own for the field's response): 35 s on 4 vCPUs (AMD EPYC).", "Our DFT code, RPA@r²SCAN dielectric matrix at one q-point with its ground state (10 atoms, 4 k-points, 1,242 empty bands, 150 eV screening cutoff): 14 s on 16 vCPUs (Intel Xeon).", "Our DFT code, DD-RSH-CAM single point (10 atoms, 4×4×4 k-mesh): 17 s on 16 vCPUs (Intel Xeon).", "Our DFT code, HSE06 single point (10 atoms, 4×4×4 k-mesh): 10 s on 16 vCPUs (AMD EPYC).", "Our DFT code, r²SCAN single point with band energies (10 atoms, 5×5×5 k-mesh, bands at 4 k-points): 10 s on 4 vCPUs (Intel Xeon).", "Our DFT code, r²SCAN DFPT Γ-point phonons, permittivity and Born charges with their ground state (10 atoms, 5×5×5 k-mesh, further k-points of its own for the field's response): 25 s on 16 vCPUs (AMD EPYC).", "pydefect, finite-size charge corrections, 10 runs: 2 to 3 s each on 4 vCPUs (AMD EPYC), summing to 21 s.", "Its runs, timed or not, include those on the perfect crystal, and the semilocal search for the defect's structures."]}}